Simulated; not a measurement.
{"formula": "Y6Pt2S", "space_group": "P2_1/c", "property": "Bader charges", "method": {"name": "r²SCAN, with Bader's analysis of the density", "program": "our DFT code", "known_error": "In our tests on over 100 crystals, our DFT code's and VASP's mean charges of an element differed by 0.01 e in the median, and by about 0.3 e at most, in perchlorates, where our DFT code's match a calculation with all the electrons."}, "notes": ["Sites are numbered by element in the order of the structure's list, and are given only where an element's atoms differ by 0.05 e or more.", "A Bader charge is not an oxidation state: in a salt it's usually smaller, and in an alloy it also counts how the atoms share the space.", "Our own script averages the atoms' charges, and gives any maximum of the density on a bond between two like atoms of a non-metal or metalloid to those atoms.", "Electrons between the atoms, as in an electride, count as an atom's unless the density has a maximum there.", "The values leave out spin–orbit coupling."], "caution": "The crystal's structure or ground state is in some doubt; see the notes after the results.", "structure": {"cell": {"a": 6.564, "b": 7.2, "c": 11.692, "beta": 120.64}, "sites": [["Y", "4e", 0.1041, 0.0434, 0.2547], ["Y", "4e", 0.2492, 0.6689, 0.0725], ["Y", "4e", 0.4022, 0.186, 0.0686], ["Pt", "4e", 0.3212, 0.1136, 0.7683], ["S", "2a", 0, 0, 0]], "relaxed_in": "r²SCAN", "starting_structure": "a calculated one from the Alexandria database"}, "values": {"mean_charges_e": {"Y": 1.27, "Pt": -2.96, "S": -1.71}, "charges_of_unlike_sites_e": {"Y1": 1.34, "Y2": 1.07, "Y3": 1.4}, "mean_basin_volumes_Å3": {"Y": 21.4, "Pt": 41.5, "S": 26.0}}, "ground_state": {"method": "r²SCAN", "program": "our DFT code", "energy_above_hull_meV_per_atom": 34, "magnetic_order": "ferromagnetic"}, "notes_on_the_results": {"notes": ["The remaining notes are on the crystal's structure and ground state.", "DFT often gives a metal weak moments that the real one lacks, so this one's may not be real."]}, "run_times": {"this_property": ["Our DFT code, r²SCAN single point with Bader charges (18 atoms, 200 k-points, spin-polarised): 1.8 min on 16 vCPUs (AMD EPYC)."]}}